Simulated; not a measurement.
{"formula": "Ti3Sn2O10", "space_group": "Cmm2", "property": "orbital make-up of the electronic states", "method": {"name": "r²SCAN, with Löwdin's projections of the states", "program": "our DFT code", "known_error": "In our tests on 61 crystals, our DFT code and VASP agreed within 0.05 eV on a centre and 1 point on a share nine times in ten, but another choice of orbitals often changes a share by 10 to 60% of itself, and typically moves a centre by 0.1 eV, or by 0.3 for an early metal's d and 0.7 for a metal's p."}, "notes": ["Our DFT code projects the states on free atoms' orbitals, made orthogonal by Löwdin's method, and our own script averages over energy, so counts and shares are approximate.", "A shell's centre is the mean energy of the middle 80% of its filled states, over all its element's atoms, and its marks are the means around their 10% and 90% points. Its count includes its share of the bonds, so a formally empty shell has one too.", "What a shell has below the lowest energy that is counted, as in the 2s bands of N, O and F, is left out, so its count can be short.", "Energies are from the valence-band top, and states are counted down to −12 eV, or −17 for Sn 5s. A shell may have gaps between its marks, so its centre is a mean and needn't be a level. Weight in a distant band can pull a mark far out, and the centre too.", "The shares of the highest filled and the lowest empty state are means over any states that are degenerate with them. Those within 0.3 eV can differ, since a flatter band nearby can outweigh that state.", "The rest of the states lies in shells that aren't named, such as most elements' outer s, or in no orbital, as between the atoms. Most metals' empty p shells aren't projected on, so their neighbours' counts and shares take in part of that weight.", "These states are calculated without spin–orbit coupling, which would split Sn 5p.", "The remaining notes are on the crystal's structure and ground state.", "The gap in r²SCAN is typically 20 to 30% too narrow, by our tests."], "structure": {"cell": {"a": 6.591, "b": 6.597, "c": 15.296}, "sites": [["Ti", "2a", 0, 0, 0], ["Ti", "2a", 0, 0, 0.192], ["Ti", "2a", 0, 0, 0.3916], ["Ti", "2a", 0, 0, 0.591], ["Ti", "2b", 0, 0.5, 0.0917], ["Ti", "2b", 0, 0.5, 0.6894], ["Sn", "2a", 0, 0, 0.791], ["Sn", "2b", 0, 0.5, 0.2893], ["Sn", "2b", 0, 0.5, 0.4926], ["Sn", "2b", 0, 0.5, 0.8946], ["O", "4d", 0.297, 0, 0.3909], ["O", "4d", 0.2999, 0, 0.1869], ["O", "4d", 0.2999, 0, 0.5951], ["O", "4d", 0.3011, 0, 0.9993], ["O", "4d", 0.3088, 0, 0.7879], ["O", "4e", 0, 0.1876, 0.2906], ["O", "4e", 0, 0.1877, 0.4907], ["O", "4e", 0, 0.1913, 0.8978], ["O", "4e", 0, 0.1941, 0.0935], ["O", "4e", 0, 0.1994, 0.6858]], "relaxed_in": "r²SCAN", "starting_structure": "a calculated one from the Materials Project"}, "values": {"filled_shells": {"Ti 3d": {"electrons_per_atom": 1.9, "centre_eV": -3.54, "lower_mark_eV": -5.3, "upper_mark_eV": -1.7}, "Sn 5s": {"electrons_per_atom": 0.6, "centre_eV": -6.81, "lower_mark_eV": -7.5, "upper_mark_eV": -4.5}, "Sn 5p": {"electrons_per_atom": 0.8, "centre_eV": -4.34, "lower_mark_eV": -5.5, "upper_mark_eV": -2.4}, "O 2p": {"electrons_per_atom": 5.0, "centre_eV": -2.71, "lower_mark_eV": -5.2, "upper_mark_eV": -0.9}}, "shares_within_0.3_eV_of_the_valence_band_top_percent": {"O 2p": 98, "Ti 3d": 1, "the rest": 1}, "shares_within_0.3_eV_of_the_conduction_band_bottom_percent": {"Ti 3d": 80, "Sn 5s": 10, "O 2p": 7, "the rest": 3}, "shares_of_the_highest_filled_state_percent": {"O 2p": 99, "Ti 3d": 1}, "shares_of_the_lowest_empty_state_percent": {"Ti 3d": 80, "Sn 5s": 13, "O 2p": 4, "the rest": 3}}, "ground_state": {"method": "r²SCAN", "program": "our DFT code", "energy_above_hull_meV_per_atom": 36, "magnetic_order": "none"}, "run_times": {"this_property": ["Our DFT code, r²SCAN single point with density of states (30 atoms, 108 k-points, 576-point k-mesh for the density of states): 93 s on 16 vCPUs (AMD EPYC)."]}}